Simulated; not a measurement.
{"material": "amorphous SiO₂/largely crystalline HfO₂ with an oxide layer of 75% Th and 25% Ba", "family": "dipole layers between amorphous silica and largely crystalline hafnia", "design": {"dopant": "Th", "codopant": "Ba", "share": 25}, "added_cations_1e14_per_cm2": {"Ba": 1.81, "Th": 5.44}, "method": "Learned potentials made this structure. NEP89 quenched the two films, and PET-MAD relaxed them, and then, with every mass set to 25 u, melted the middle of the stack at 5000 K, held it at 3200 K for 4.5 ps, cooled it to 1400 K in 9 ps and then to 100 K, and relaxed it. r²SCAN at 500 eV (PAW, Γ point, dipole correction) then relaxed it for up to 12 steps, towards 0.12 eV/Å. Atoms tagged 0 stayed where the potentials put them, and those tagged 2 moved as one body. The undoped stacks' and crystalline oxides' values were calculated beforehand in the DFT code, with the same PAW files. A threshold shift is the vacuum step of a blank, which is the same stack with a layer of HfO₂, less this stack's.", "check_against_measurements": "This method missed its check: for six elements, differences between mean shifts were 0.32 V off, where 0.25 was allowed and predicting no change gives 0.44. That supports a large change's direction, and not its size. The other quantities are unchecked. No measured shift was compared for Ba. No measured shift was compared for Th.", "limits": "There is no silicon channel, gate metal or fixed charge, and the layer was put at the interface by hand. The potentials have no explicit long-range electrostatics. PET-MAD's energies favour large dipoles more than r²SCAN's do, so it probably exaggerates differences between layers. The slab's free faces can set its gap. The melt's height is fixed by an assumed volume for each oxide, which the added thickness mostly repeats.", "note": "This is one small glass. Its step scatters from glass to glass by 0.6 to 1.2 V, depending on the layer, so only the mean of many is a prediction. A state's shares are as the DFT code divides it among the atoms, and another division would give other shares.", "zero_of_the_shifts": "The blank only adds HfO₂ to HfO₂, which should shift nothing, yet its vacuum step lies 0.26 ± 0.05 V from that of the stack with no layer, for an unknown cause. So the zero of these shifts is unsure by about that much, and those from the blank were mostly more negative than the measured ones.", "threshold_shift_of_all_cells_V": {"mean": -0.793, "standard_error": 0.072, "cells": 128, "mean_from_the_stack_with_no_layer": -0.529}, "r2SCAN": {"vacuum_step_hafnia_less_silica_eV": -1.311, "slab_gap_eV": 3.999, "highest_filled_state_shares": {"O": 0.95, "Si": 0.04, "Hf": 0.0, "Th": 0.0, "Ba": 0.01}, "lowest_empty_state_shares": {"O": 0.4, "Si": 0.0, "Hf": 0.59, "Th": 0.01, "Ba": 0.0}, "threshold_shift_V": -0.391, "largest_force_left_eV_per_angstrom": 0.076, "dopants": {"Ba": {"effective_coordination_number": 7.17, "oxygen_bond_angstrom": 2.843, "share_of_its_oxygens_on_Si": 0.87, "share_of_its_oxygens_on_Hf": 0.07}, "Th": {"effective_coordination_number": 5.46, "oxygen_bond_angstrom": 2.337, "share_of_its_oxygens_on_Si": 0.28, "share_of_its_oxygens_on_Hf": 0.6}}, "Si_O_Si_bridges": 43, "oxygens_on_one_Si": 10, "O_O_bonds": 0}, "structure_from_the_learned_potentials": {"cell_angstrom": [10.5, 10.5, 30.0], "elements": "O O O O O Si Si Si Si O Si Si O O O O O O O O Si Si O O Si Si O O O O Si O O Si Si O O Si O O Si Si Si Si O Si O O O O O O Si Si O O O Si O O O O O Si O O O O O Si O O Hf O Hf Hf Hf Hf O O O O O O O O O O O Hf O O O O O O O O O O O O O O Hf Hf Hf O O O O O Hf Hf Hf O O O O O Hf Hf Hf Hf Hf Hf O Hf O Hf Hf O O O O O Hf Hf O O Hf O O O O Th O Th Ba Th O O O O O O O O O Ba Th Th O O O Th", "tags": "0110100111100100111001010110001111000011111110111000011100000000001110012211112111212112212221211212122112122121212112121221222211221111212221121111111111111111111111", "positions_angstrom": [[1.5, 6.109, 8.819], [9.959, 1.906, 12.099], [9.627, 9.624, 11.984], [9.453, 1.032, 5.492], [0.302, 7.645, 12.996], [4.208, 8.184, 6.498], [9.647, 2.476, 6.287], [0.462, 8.721, 11.741], [0.243, 8.23, 14.622], [3.864, 9.404, 10.858], [7.415, 3.962, 9.751], [3.072, 6.487, 8.686], [7.533, 4.379, 8.189], [9.466, 6.324, 10.146], [8.498, 3.562, 5.874], [2.8, 2.696, 7.811], [2.358, 1.624, 10.169], [1.063, 3.718, 11.088], [4.245, 6.566, 14.718], [9.347, 2.106, 7.85], [7.524, 4.675, 6.602], [10.041, 3.518, 11.701], [7.769, 8.031, 7.931], [3.749, 3.795, 10.779], [6.704, 9.218, 7.961], [0.104, 6.926, 9.244], [4.33, 8.547, 18.619], [3.265, 4.152, 5.727], [8.193, 6.123, 6.218], [9.105, 8.671, 5.691], [2.465, 2.86, 11.241], [6.582, 2.922, 12.768], [9.315, 0.61, 9.947], [6.571, 1.879, 11.569], [9.963, 10.041, 6.004], [0.976, 9.902, 5.484], [5.645, 8.907, 6.776], [2.952, 1.328, 8.676], [5.334, 0.822, 11.393], [2.631, 2.496, 12.817], [4.681, 6.944, 13.221], [3.216, 9.214, 12.318], [9.197, 0.605, 11.531], [4.666, 5.141, 10.838], [9.022, 2.624, 16.503], [2.338, 2.895, 6.255], [7.652, 0.683, 11.986], [3.857, 6.372, 10.136], [6.244, 4.969, 10.364], [3.351, 7.867, 7.851], [0.69, 3.065, 6.123], [9.98, 10.101, 7.626], [4.397, 5.188, 6.365], [4.963, 10.316, 10.139], [6.006, 9.282, 9.454], [1.849, 5.059, 18.641], [5.934, 4.643, 6.162], [2.359, 10.478, 6.099], [3.961, 5.355, 7.934], [3.424, 9.337, 5.677], [2.252, 0.192, 7.732], [2.692, 1.472, 5.505], [4.458, 0.77, 8.94], [8.807, 7.499, 6.824], [10.143, 7.243, 7.687], [4.354, 6.725, 5.75], [0.679, 8.184, 10.235], [8.788, 3.876, 10.661], [6.817, 2.467, 10.06], [9.003, 0.622, 8.408], [7.481, 0.161, 7.978], [1.688, 9.685, 12.146], [3.929, 4.968, 24.087], [5.079, 3.217, 24.512], [0.07, 9.916, 19.105], [7.495, 1.416, 20.194], [2.851, 5.102, 20.439], [5.471, 6.667, 19.13], [10.329, 3.227, 24.516], [9.755, 10.099, 17.336], [4.542, 4.642, 19.528], [9.816, 5.143, 19.931], [2.637, 3.224, 24.462], [5.297, 1.411, 14.859], [5.4, 4.968, 22.698], [1.82, 3.313, 20.828], [4.042, 6.893, 20.579], [5.399, 8.47, 22.695], [10.326, 10.226, 24.51], [9.835, 0.708, 15.758], [7.884, 10.224, 24.461], [7.926, 8.474, 22.504], [5.4, 1.471, 22.693], [5.844, 3.35, 16.874], [2.634, 10.221, 24.458], [1.394, 10.137, 20.818], [3.793, 10.444, 20.176], [2.678, 1.476, 22.503], [4.82, 5.532, 12.416], [2.677, 8.475, 22.499], [1.577, 8.4, 18.721], [5.076, 10.22, 24.508], [5.074, 6.718, 24.51], [8.027, 0.748, 14.831], [7.797, 8.606, 20.335], [1.265, 10.226, 22.985], [4.663, 0.237, 18.369], [7.928, 4.972, 22.506], [10.325, 6.723, 24.512], [0.975, 1.844, 15.955], [7.882, 6.727, 24.461], [4.537, 6.097, 17.393], [6.518, 3.22, 22.986], [2.393, 1.472, 20.267], [1.268, 3.227, 22.987], [6.575, 10.132, 20.894], [8.752, 2.866, 19.406], [7.929, 1.476, 22.505], [3.139, 3.56, 15.909], [7.886, 3.224, 24.463], [7.904, 4.732, 20.273], [3.927, 8.469, 24.084], [9.177, 8.473, 24.089], [0.384, 6.554, 19.006], [6.514, 6.72, 22.987], [9.18, 4.973, 24.09], [2.633, 6.725, 24.454], [3.932, 1.47, 24.087], [6.939, 8.062, 18.602], [4.202, 3.983, 17.558], [6.516, 10.222, 22.986], [0.149, 8.475, 22.699], [8.953, 10.439, 20.135], [9.593, 8.043, 19.526], [3.625, 2.06, 18.667], [7.488, 5.266, 15.215], [9.181, 1.476, 24.09], [2.906, 8.551, 20.299], [0.15, 1.479, 22.699], [2.678, 4.97, 22.501], [1.263, 6.724, 22.983], [6.707, 3.189, 20.893], [7.128, 5.418, 18.564], [0.148, 4.974, 22.697], [0.389, 9.846, 14.675], [6.239, 9.996, 14.139], [6.44, 0.986, 18.576], [3.665, 8.019, 16.348], [8.236, 6.291, 12.384], [7.965, 6.744, 16.662], [1.521, 6.744, 20.803], [0.844, 1.38, 18.961], [9.924, 4.422, 13.008], [5.821, 8.707, 15.833], [9.256, 7.767, 15.111], [1.504, 7.52, 15.368], [6.897, 6.685, 20.834], [5.972, 7.891, 13.033], [9.915, 5.794, 17.36], [1.86, 5.191, 13.904], [7.085, 3.016, 15.124], [10.424, 3.352, 18.024], [3.294, 7.619, 12.624], [3.612, 10.392, 16.662], [3.852, 9.963, 13.617], [2.996, 1.489, 14.923]]}, "structure_after_r2SCAN": {"cell_angstrom": [10.5, 10.5, 30.0], "elements": "O O O O O Si Si Si Si O Si Si O O O O O O O O Si Si O O Si Si O O O O Si O O Si Si O O Si O O Si Si Si Si O Si O O O O O O Si Si O O O Si O O O O O Si O O O O O Si O O Hf O Hf Hf Hf Hf O O O O O O O O O O O Hf O O O O O O O O O O O O O O Hf Hf Hf O O O O O Hf Hf Hf O O O O O Hf Hf Hf Hf Hf Hf O Hf O Hf Hf O O O O O Hf Hf O O Hf O O O O Th O Th Ba Th O O O O O O O O O Ba Th Th O O O Th", "tags": "0110100111100100111001010110001111000011111110111000011100000000001110012211112111212112212221211212122112122121212112121221222211221111212221121111111111111111111111", "positions_angstrom": [[1.5, 6.109, 8.819], [9.874, 1.872, 12.155], [9.485, 9.59, 11.917], [9.453, 1.032, 5.492], [0.18, 7.618, 12.88], [4.208, 8.184, 6.498], [9.647, 2.476, 6.287], [0.326, 8.706, 11.648], [0.044, 8.246, 14.472], [3.754, 9.35, 10.755], [7.324, 3.897, 9.708], [3.072, 6.487, 8.686], [7.533, 4.379, 8.189], [9.478, 6.18, 10.105], [8.498, 3.562, 5.874], [2.8, 2.696, 7.811], [2.297, 1.586, 10.138], [0.927, 3.67, 10.994], [4.044, 6.563, 14.56], [9.347, 2.106, 7.85], [7.524, 4.675, 6.602], [9.932, 3.475, 11.663], [7.769, 8.031, 7.931], [3.631, 3.784, 10.656], [6.704, 9.218, 7.961], [0.078, 6.868, 9.224], [4.116, 8.549, 18.37], [3.265, 4.152, 5.727], [8.193, 6.123, 6.218], [9.105, 8.671, 5.691], [2.352, 2.864, 11.153], [6.447, 2.932, 12.565], [9.386, 0.656, 9.929], [6.455, 1.838, 11.425], [9.963, 10.041, 6.004], [0.976, 9.902, 5.484], [5.645, 8.907, 6.776], [2.952, 1.328, 8.676], [5.238, 0.736, 11.385], [2.515, 2.521, 12.722], [4.515, 6.9, 13.07], [3.057, 9.148, 12.194], [9.131, 0.6, 11.493], [4.594, 5.087, 10.775], [8.81, 2.66, 16.149], [2.338, 2.895, 6.255], [7.56, 0.675, 11.798], [3.862, 6.383, 10.115], [6.166, 4.915, 10.309], [3.351, 7.867, 7.851], [0.69, 3.065, 6.123], [9.98, 10.101, 7.626], [4.397, 5.188, 6.365], [4.897, 10.251, 10.105], [5.988, 9.251, 9.448], [1.624, 5.056, 18.237], [5.934, 4.643, 6.162], [2.359, 10.478, 6.099], [3.961, 5.355, 7.934], [3.424, 9.337, 5.677], [2.252, 0.192, 7.732], [2.692, 1.472, 5.505], [4.458, 0.77, 8.94], [8.807, 7.499, 6.824], [10.143, 7.243, 7.687], [4.354, 6.725, 5.75], [0.552, 8.182, 10.152], [8.669, 3.748, 10.629], [6.667, 2.41, 9.91], [9.003, 0.622, 8.408], [7.481, 0.161, 7.978], [1.555, 9.681, 12.013], [3.664, 4.959, 23.702], [4.814, 3.208, 24.127], [-0.159, 9.925, 18.728], [7.328, 1.435, 19.833], [2.557, 5.112, 20.075], [5.215, 6.673, 18.877], [10.064, 3.218, 24.131], [9.449, 10.196, 17.011], [4.292, 4.645, 19.267], [9.587, 5.203, 19.548], [2.372, 3.216, 24.078], [5.124, 1.402, 14.634], [5.135, 4.959, 22.313], [1.536, 3.311, 20.436], [3.757, 6.881, 20.282], [5.134, 8.461, 22.31], [10.061, 10.217, 24.126], [9.638, 0.766, 15.435], [7.619, 10.215, 24.076], [7.661, 8.465, 22.119], [5.135, 1.462, 22.308], [5.625, 3.401, 16.644], [2.37, 10.213, 24.073], [1.134, 10.118, 20.448], [3.545, 10.44, 19.906], [2.414, 1.468, 22.118], [4.71, 5.452, 12.355], [2.412, 8.466, 22.114], [1.356, 8.415, 18.318], [4.811, 10.212, 24.123], [4.809, 6.71, 24.125], [7.842, 0.774, 14.524], [7.584, 8.618, 19.968], [1.0, 10.218, 22.6], [4.512, 0.225, 18.155], [7.663, 4.964, 22.121], [10.06, 6.714, 24.127], [0.766, 1.905, 15.75], [7.618, 6.718, 24.076], [4.305, 6.115, 17.142], [6.253, 3.212, 22.601], [2.155, 1.472, 19.904], [1.003, 3.218, 22.602], [6.335, 10.137, 20.492], [8.577, 2.885, 19.078], [7.664, 1.467, 22.12], [2.906, 3.574, 15.675], [7.621, 3.215, 24.078], [7.7, 4.722, 19.901], [3.662, 8.461, 23.699], [8.912, 8.464, 23.704], [0.14, 6.582, 18.558], [6.249, 6.711, 22.602], [8.916, 4.964, 23.705], [2.368, 6.716, 24.069], [3.667, 1.461, 23.702], [6.664, 8.085, 18.289], [3.978, 4.003, 17.305], [6.251, 10.213, 22.601], [-0.116, 8.466, 22.314], [8.756, 10.421, 19.82], [9.325, 8.053, 19.031], [3.452, 2.053, 18.376], [7.212, 5.322, 14.872], [8.916, 1.467, 23.705], [2.642, 8.55, 19.955], [-0.114, 1.47, 22.314], [2.413, 4.961, 22.116], [0.998, 6.715, 22.598], [6.476, 3.178, 20.51], [6.893, 5.442, 18.231], [-0.116, 4.966, 22.312], [0.266, 9.858, 14.485], [6.068, 9.985, 13.937], [6.285, 1.005, 18.212], [3.449, 8.052, 16.126], [8.094, 6.278, 12.274], [7.628, 6.794, 16.371], [1.242, 6.758, 20.405], [0.643, 1.357, 18.587], [9.794, 4.407, 12.942], [5.694, 8.633, 15.618], [9.011, 7.862, 14.868], [1.258, 7.516, 15.27], [6.664, 6.684, 20.487], [5.781, 7.871, 12.839], [9.674, 5.766, 16.97], [1.673, 5.195, 13.8], [6.875, 3.042, 14.894], [10.256, 3.376, 17.647], [3.11, 7.544, 12.456], [3.463, 10.399, 16.453], [3.672, 9.855, 13.525], [2.818, 1.485, 14.775]]}, "run_times": ["melt and quench of 2 cells with the learned potential PET-MAD, 64 runs (166 atoms): 2,287 to 4,981 s each on 4 vCPUs (AMD EPYC, Intel Xeon).", "r²SCAN relaxation, 128 runs (166 atoms): 161 to 1,592 s each on 16 vCPUs (AMD EPYC, Intel Xeon).", "HSE06 single point, 4 runs (166 atoms): 442 to 631 s each on 16 vCPUs (AMD EPYC)."]}